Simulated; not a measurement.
{"material": "Ir(001) on MoN(10−10) (δ-MoN structure)", "family": "metal films on ceramics with which they would react", "design": {"metal": "Ir(001)", "substrate": "MoN(10-10)"}, "interface": "Ir(001) on MoN(10−10) (δ-MoN structure)", "metal_structure": "fcc", "model": "A clean film on a clean face, at 0 K. It is strained to a common cell with at least six of its atoms to a layer, and never to a smaller one or a multiple of that, even where the two lattices match, so it usually meets the face at many different sites. The work of adhesion is the work to part them, or twice the metal's surface energy if that is less. The contact angle follows from it by the Young–Dupré equation.", "method": "r²SCAN+rVV10 with PAW at 450 eV, in the DFT code. The learned potential PET-MAD searched for the face's reconstruction and the film's placing, and DFT relaxed the lowest that it found, with the ceramic's lower half held and the film's outer layers rigid. There is no dipole correction. Each material's crystal and surface energy, and an insulator's band edges, were calculated once beforehand, and aren't among this design's timed runs.", "check_against_measurements": {"summary": "This method failed its check. On 45 pairs that would react, changes in the work of adhesion were 1.3 J/m² from those of liquid drops, mostly read at second hand, where 0.45 was allowed and predicting none gives 0.94. Under half of the large changes had the right sign. The drops' works were divided by 0.78, for temperature. A real drop lies on the products of its reaction, while this film lies on the unreacted crystal. The angle was not scored, and the height and any barrier are unchecked.", "properties": {}}, "work_of_adhesion_J_per_m2": 3.97, "work_to_part_J_per_m2": 3.97, "work_to_part_before_sides_relax_J_per_m2": 4.63, "work_to_part_by_PET_MAD_J_per_m2": 2.71, "given_back_as_sides_relax_J_per_m2": {"film": 0.34, "ceramic": 0.32}, "contact_angle_degrees": 83, "metal_surface_energy_J_per_m2": 3.55, "ceramic_surface_energy_mean_of_both_faces_J_per_m2": 2.47, "first_layer_above_highest_ceramic_atom_angstrom": 1.66, "first_layer_to_nearest_ceramic_atom": {"Ir–N": {"least_angstrom": 2.0, "mean_angstrom": 2.23, "film_atoms": 9, "film_atoms_near_the_least": 8, "near_means_within_angstrom": 0.35}, "Ir–Mo": {"least_angstrom": 2.6, "mean_angstrom": 2.79, "film_atoms": 9, "film_atoms_near_the_least": 7, "near_means_within_angstrom": 0.35}}, "in_the_top_angstrom_of_a_cell_of_the_bare_face": "3 N and 4 Mo", "area_angstrom2": 64.4, "film_principal_strains": [-0.0049, -0.0211], "angle_as_laid_between_film_shortest_in_plane_bond_and_face_shortest_repeat_degrees": 45.5, "k_mesh": [3, 3, 1], "crystals": ["MoN is indexed in P63mc, with a = 5.723 Å, c = 5.630 Å, as DFT relaxed it. It started from the Crystallography Open Database's entry 1532798, which PET-MAD relaxed first."], "structure_relaxed_by_PET_MAD": {"cell_angstrom": [[-5.723, 5.63, 0.0], [-5.723, -5.63, 0.0], [0.0, 0.0, 27.366]], "elements": ["N", "N", "N", "N", "Mo", "Mo", "Mo", "Mo", "Mo", "Mo", "Mo", "Mo", "N", "N", "N", "N", "N", "N", "N", "N", "Mo", "Mo", "Mo", "Mo", "Mo", "Mo", "Mo", "Mo", "N", "N", "N", "N", "N", "N", "N", "N", "Mo", "Mo", "Mo", "Mo", "Mo", "Mo", "Mo", "Mo", "N", "N", "N", "N", "N", "N", "N", "N", "Mo", "Mo", "Mo", "Mo", "Mo", "Mo", "Mo", "Mo", "N", "N", "N", "N", "Ir", "Ir", "Ir", "Ir", "Ir", "Ir", "Ir", "Ir", "Ir", "Ir", "Ir", "Ir", "Ir", "Ir", "Ir", "Ir", "Ir", "Ir", "Ir", "Ir", "Ir", "Ir", "Ir", "Ir", "Ir", "Ir", "Ir", "Ir", "Ir", "Ir", "Ir", "Ir", "Ir", "Ir", "Ir", "Ir"], "positions_angstrom": [[-4.288, 4.186, 5.59], [-4.288, -1.444, 5.59], [-7.148, -1.434, 5.5], [-7.148, 4.196, 5.5], [-8.536, -2.805, 6.243], [-8.536, 2.825, 6.243], [-5.752, -0.058, 6.238], [-5.752, 5.572, 6.238], [-5.762, -2.807, 6.262], [-5.762, 2.823, 6.262], [-2.816, -0.052, 6.24], [-8.539, -0.052, 6.24], [-1.422, 1.383, 5.604], [-7.145, 1.383, 5.604], [-4.288, 1.391, 6.772], [-10.011, 1.391, 6.772], [-5.728, -1.382, 7.83], [-5.728, 4.248, 7.83], [-8.572, -1.468, 7.829], [-2.849, -1.468, 7.829], [-4.236, 0.009, 8.526], [-9.959, 0.009, 8.526], [-1.493, 0.021, 8.553], [-7.216, 0.021, 8.553], [-4.334, 2.782, 8.55], [-4.334, -2.847, 8.55], [-7.099, -2.838, 8.59], [-7.099, 2.792, 8.59], [-5.723, -4.354, 9.42], [-5.723, 1.276, 9.42], [-2.862, 1.454, 9.421], [-8.585, 1.454, 9.421], [-7.157, -1.443, 10.275], [-1.423, -1.464, 10.28], [-10.015, -1.369, 10.255], [-4.302, -1.354, 10.256], [-5.633, -2.829, 11.082], [-5.634, 2.794, 11.085], [-8.512, 0.006, 11.173], [-2.769, -0.006, 11.126], [-8.667, -2.816, 11.178], [-2.96, -2.804, 11.142], [-5.804, -0.046, 11.144], [-5.81, 5.58, 11.137], [-4.306, 1.335, 11.926], [-4.321, -4.256, 11.914], [-7.128, -4.19, 11.912], [-7.137, 1.475, 11.924], [-8.588, -1.4, 12.758], [-2.87, -1.393, 12.7], [-5.788, -1.399, 14.149], [-5.673, 4.23, 14.144], [-1.455, -0.022, 13.59], [-7.136, 0.02, 13.495], [-4.285, -0.031, 13.622], [-10.053, 0.002, 13.494], [-7.129, -2.805, 13.485], [-7.172, 2.864, 13.6], [-4.319, 2.81, 13.489], [-4.281, -2.777, 13.584], [-2.859, 1.475, 14.16], [-8.598, 1.362, 14.16], [-5.727, -4.214, 14.4], [-5.734, 1.42, 14.402], [-14.308, 2.308, 16.0], [-12.372, 4.233, 15.99], [-16.213, 0.464, 16.181], [-12.412, 0.468, 16.185], [-10.498, 2.363, 16.182], [-14.317, -1.401, 15.724], [-16.258, 4.23, 15.983], [-14.322, 6.157, 16.004], [-18.138, 2.363, 16.172], [-16.196, 2.378, 18.027], [-14.316, 4.231, 17.904], [-12.434, 6.083, 18.028], [-14.314, 0.456, 17.999], [-12.436, 2.379, 18.031], [-10.492, 4.229, 18.006], [-12.414, -1.4, 18.004], [-10.472, 0.453, 18.03], [-8.59, 2.377, 17.996], [-14.315, 2.354, 19.949], [-12.407, 4.23, 19.949], [-16.222, 0.477, 19.949], [-12.407, 0.477, 19.949], [-10.499, 2.354, 19.949], [-14.315, -1.399, 19.949], [-16.222, 4.23, 19.949], [-14.315, 6.107, 19.949], [-18.13, 2.354, 19.949], [-16.222, 2.354, 21.866], [-14.315, 4.23, 21.866], [-12.407, 6.107, 21.866], [-14.315, 0.477, 21.866], [-12.407, 2.354, 21.866], [-10.499, 4.23, 21.866], [-12.407, -1.399, 21.866], [-10.499, 0.477, 21.866], [-8.591, 2.354, 21.866]]}, "structure_relaxed_by_DFT": {"cell_angstrom": [[-5.723, 5.63, 0.0], [-5.723, -5.63, 0.0], [0.0, 0.0, 27.366]], "elements": ["N", "N", "N", "N", "Mo", "Mo", "Mo", "Mo", "Mo", "Mo", "Mo", "Mo", "N", "N", "N", "N", "N", "N", "N", "N", "Mo", "Mo", "Mo", "Mo", "Mo", "Mo", "Mo", "Mo", "N", "N", "N", "N", "N", "N", "N", "N", "Mo", "Mo", "Mo", "Mo", "Mo", "Mo", "Mo", "Mo", "N", "N", "N", "N", "N", "N", "N", "N", "Mo", "Mo", "Mo", "Mo", "Mo", "Mo", "Mo", "Mo", "N", "N", "N", "N", "Ir", "Ir", "Ir", "Ir", "Ir", "Ir", "Ir", "Ir", "Ir", "Ir", "Ir", "Ir", "Ir", "Ir", "Ir", "Ir", "Ir", "Ir", "Ir", "Ir", "Ir", "Ir", "Ir", "Ir", "Ir", "Ir", "Ir", "Ir", "Ir", "Ir", "Ir", "Ir", "Ir", "Ir", "Ir", "Ir"], "positions_angstrom": [[-4.288, 4.186, 5.59], [-4.288, -1.444, 5.59], [-7.148, -1.434, 5.5], [-7.148, 4.196, 5.5], [-8.536, -2.805, 6.243], [-8.536, 2.825, 6.243], [-5.752, -0.058, 6.238], [-5.752, 5.572, 6.238], [-5.762, -2.807, 6.262], [-5.762, 2.823, 6.262], [-2.816, -0.052, 6.24], [-8.539, -0.052, 6.24], [-1.422, 1.383, 5.604], [-7.145, 1.383, 5.604], [-4.288, 1.391, 6.772], [-10.011, 1.391, 6.772], [-5.728, -1.382, 7.83], [-5.728, 4.248, 7.83], [-8.572, -1.468, 7.829], [-2.849, -1.468, 7.829], [-4.236, 0.009, 8.526], [-9.959, 0.009, 8.526], [-1.493, 0.021, 8.553], [-7.216, 0.021, 8.553], [-4.334, 2.782, 8.55], [-4.334, -2.847, 8.55], [-7.099, -2.838, 8.59], [-7.099, 2.792, 8.59], [-5.723, -4.354, 9.42], [-5.723, 1.276, 9.42], [-2.862, 1.454, 9.421], [-8.585, 1.454, 9.421], [-7.167, -1.427, 10.276], [-1.414, -1.453, 10.255], [-10.01, -1.386, 10.242], [-4.307, -1.372, 10.217], [-5.64, -2.83, 11.043], [-5.67, 2.788, 11.047], [-8.54, -0.004, 11.146], [-2.795, -0.015, 11.057], [-8.637, -2.824, 11.138], [-2.929, -2.817, 11.069], [-5.781, -0.043, 11.106], [-5.816, 5.583, 11.101], [-4.3, 1.328, 11.889], [-4.321, -4.224, 11.883], [-7.133, -4.222, 11.884], [-7.147, 1.474, 11.886], [-8.592, -1.4, 12.81], [-2.873, -1.389, 12.636], [-5.82, -1.397, 14.102], [-5.641, 4.224, 14.098], [-1.444, -0.021, 13.573], [-7.146, 0.029, 13.422], [-4.3, -0.021, 13.592], [-10.046, 0.014, 13.41], [-7.13, -2.813, 13.399], [-7.159, 2.854, 13.567], [-4.312, 2.807, 13.406], [-4.292, -2.772, 13.564], [-2.86, 1.505, 14.132], [-8.603, 1.344, 14.131], [-5.727, -4.215, 14.324], [-5.734, 1.42, 14.318], [-14.31, 2.291, 15.973], [-12.377, 4.226, 15.928], [-16.194, 0.438, 16.115], [-12.428, 0.438, 16.111], [-10.474, 2.385, 16.106], [-14.314, -1.4, 15.634], [-16.251, 4.227, 15.924], [-14.315, 6.164, 15.967], [-18.154, 2.383, 16.102], [-16.203, 2.367, 17.935], [-14.313, 4.228, 17.841], [-12.422, 6.087, 17.935], [-14.312, 0.469, 17.949], [-12.423, 2.366, 17.936], [-10.5, 4.225, 17.962], [-12.4, -1.405, 17.96], [-10.479, 0.458, 17.936], [-8.589, 2.353, 17.947], [-14.313, 2.35, 19.875], [-12.405, 4.226, 19.875], [-16.221, 0.473, 19.875], [-12.405, 0.473, 19.875], [-10.497, 2.35, 19.875], [-14.313, -1.404, 19.875], [-16.221, 4.226, 19.875], [-14.313, 6.103, 19.875], [-18.128, 2.35, 19.875], [-16.221, 2.35, 21.792], [-14.313, 4.226, 21.792], [-12.405, 6.103, 21.792], [-14.313, 0.473, 21.792], [-12.405, 2.35, 21.792], [-10.497, 4.226, 21.792], [-12.405, -1.404, 21.792], [-10.497, 0.473, 21.792], [-8.589, 2.35, 21.792]]}, "notes_on_the_results": {"warnings": ["By PET-MAD's energies of known phases, these two would react, by 0.09 eV an atom. This is their contact before any new phase has grown."]}, "run_times": ["search of a film's placings with PET-MAD (100 atoms): 136 s on 16 vCPUs (AMD EPYC).", "r²SCAN+rVV10 relaxation of a slab, 5 runs (36 to 100 atoms): 40 to 306 s each on 16 vCPUs (AMD EPYC)."]}